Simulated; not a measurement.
{"formula": "Sr2AgCuS2F2", "space_group": "P-4m2", "property": "dielectric response", "method": {"name": "r²SCAN perturbation theory, at 0 K", "program": "dft"}, "notes": ["Our six compounds of Cu had electronic permittivities 15 to 38% too high.", "The indices and the reflectance, at normal incidence, hold well below the gap and above the vibrations, and the polarisability is by Clausius and Mossotti's relation. A single permittivity is a mean over directions, and the single index and the reflectance follow from the mean electronic permittivity. The principal indices are listed lowest first, and the birefringence is their spread.", "Tensors have x along a and y in the plane of a and b, and a Born tensor is that of the atom at its site's listed position, with a row for each direction of the field. An element's sites are numbered in the structure's order.", "The listed frequencies are harmonic, at Γ and transverse, with each degenerate set given once, and a negative one is imaginary. Stability away from Γ wasn't calculated.", "The remaining notes are on the crystal's structure and ground state.", "r²SCAN puts Cu's and Ag's filled d levels too high, so such a compound's gap is typically 0.6 to 1.1 eV too narrow, and can close."], "caution": "Some of these results are doubtful; see the notes after them.", "values": {"static_permittivity": null, "electronic_permittivity": 4.75, "ionic_permittivity": null, "refractive_index": 2.18, "principal_refractive_indices": [1.993, 2.266, 2.266], "birefringence": 0.273, "reflectance_below_the_gap": 0.138, "electronic_polarisability_Å3_per_formula_unit": 19.0, "static_permittivity_tensor": null, "electronic_permittivity_tensor": [[5.14, 0, 0], [0, 5.14, 0], [0, 0, 3.97]], "born_charges_e": [{"site": "Ag", "mean": 0.82, "tensor": [[1.01, 0, 0], [0, 1.01, 0], [0, 0, 0.43]]}, {"site": "Sr", "mean": 2.79, "tensor": [[2.6, 0, 0], [0, 2.61, 0], [0, 0, 3.15]]}, {"site": "Cu", "mean": 0.95, "tensor": [[1.17, 0, 0], [0, 1.17, 0], [0, 0, 0.51]]}, {"site": "S", "mean": -2.07, "tensor": [[-2.44, 0, 0], [0, -2.31, 0], [0, 0, -1.45]]}, {"site": "F1", "mean": -1.6, "tensor": [[-1.32, 0, 0], [0, -1.32, 0], [0, 0, -2.17]]}, {"site": "F2", "mean": -1.61, "tensor": [[-1.32, 0, 0], [0, -1.32, 0], [0, 0, -2.18]]}], "infrared_active_frequencies_cm-1": [-66, 28, 86, 100, 103, 119, 178, 227, 237, 238, 314, 320], "permittivity_that_each_adds": null, "other_optical_frequencies_cm-1": [175, 265], "highest_polar_longitudinal_frequency_cm-1": 389}, "structure": {"cell": {"a": 4.007, "c": 8.908}, "sites": [["Ag", "1a", 0, 0, 0], ["Sr", "2g", 0, 0.5, 0.3386], ["Cu", "1b", 0.5, 0.5, 0], ["S", "2g", 0, 0.5, 0.8206], ["F", "1c", 0.5, 0.5, 0.5], ["F", "1d", 0, 0, 0.5]], "relaxed_in": "r²SCAN", "starting_structure": "a calculated one from the Open Quantum Materials Database"}, "ground_state": {"method": "r²SCAN", "program": "dft", "energy_above_hull_meV_per_atom": 34, "magnetic_order": "none"}, "notes_on_the_results": {"notes": ["The static permittivity is too unsure to count as a result. A vibration at Γ is imaginary, at 66i cm⁻¹, so in r²SCAN the crystal would distort, unless zero-point motion or heat holds it. The ions' response holds only at a minimum. Moving the atoms along the vibration at 66i cm⁻¹ would lower the space group to Pm or C2, or further, depending on how its components are combined. From the electrons and the real vibrations alone, the static permittivity would be 14.3 in the plane of a and b and 22.1 along c, with a mean of 16.9. That leaves out a polar vibration that came out imaginary or at zero, so a real crystal's value may be far higher for a field along that vibration's dipole.", "The lowest optical vibration's kinetic energy is 37% S, 28% Cu, 20% Ag and 11% Sr, and the highest one's 76% F and 14% S."], "on_the_method": {"known_error": "In our tests against measurements, in r²SCAN, electronic permittivities under 5, in transition metals' compounds, were typically 10% off (4 crystals)."}}, "run_times": {"this_property": ["r²SCAN DFPT Γ-point phonons, permittivity and Born charges with their ground state (8 atoms, 100 k-points, further k-points of its own for the field's response): 17 s on 16 vCPUs (AMD EPYC)."]}}